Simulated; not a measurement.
{"formula": "ZnMn2Cl6", "space_group": "C2/c", "property": "magnetic ground state among collinear orders", "method": {"name": "r²SCAN+U+rVV10 (U = 1.7 eV on Mn)", "program": "dft", "known_error": "On oxides and halides with a U in our tests, it told rightly whether a magnet has a net moment or is an antiferromagnet in 158 of 184, missed measured ordered moments by 0.3 μB on average, and gave an order to 10 of 11 that really have none. Its competing phases and elements may have used any of our builds. Put on one zero, their energies agreed within 0.13 meV per atom in nine of ten, but about one magnetic run in fifty ended in another state."}, "notes": ["The moments are spins alone, and a site's is that within a sphere whose radius is about 0.4 of its atom's shortest bond.", "In our tests on five chlorides and bromides, the gap in r²SCAN with a U was up to 1.5 eV too narrow."], "caution": "Some of these results are doubtful; see the notes after them.", "structure": {"cell": {"a": 11.613, "b": 15.383, "c": 5.22, "beta": 118.17}, "sites": [["Zn", "4e", 0, 0.1679, 0.25], ["Mn", "8f", 0.1418, 0.4022, 0.159], ["Cl", "8f", 0.1274, 0.0788, 0.6261], ["Cl", "8f", 0.1285, 0.2467, 0.1199], ["Cl", "8f", 0.114, 0.422, 0.621]], "relaxed_in": "r²SCAN+U+rVV10 (U = 1.7 eV on Mn)", "starting_structure": "a calculated one from the Alexandria database"}, "values": {"magnetic_order": "antiferromagnetic", "kind_of_order_is_decided_in_this_method": true, "net_moment_μB_per_formula_unit": 0.0, "site_moments_μB": {"Mn": [4.39, -4.39]}, "list_of_orders": [{"order": "the ground state's order (spins opposed in half of the Mn–Mn pairs at 3.83 Å, half at 3.98 Å, all at 5.22 Å and all at 5.70 Å)", "energy_meV_per_magnetic_atom": -10.2}, {"order": "spins opposed in all of the Mn–Mn pairs at 3.83 Å, 1/3 at 3.98 Å, all at 5.22 Å and none at 5.70 Å", "energy_meV_per_magnetic_atom": -10.1}, {"order": "spins opposed in none of the Mn–Mn pairs at 3.83 Å, 2/3 at 3.98 Å, all at 5.22 Å and none at 5.70 Å", "energy_meV_per_magnetic_atom": -9.7}, {"order": "spins opposed in all of the Mn–Mn pairs at 3.83 Å, 1/3 at 3.98 Å, all at 5.22 Å and all at 5.70 Å", "energy_meV_per_magnetic_atom": -9.7}, {"order": "parallel spins", "energy_meV_per_magnetic_atom": 0}]}, "ground_state": {"method": "r²SCAN+U+rVV10", "program": "dft", "energy_above_hull_meV_per_atom": 48}, "notes_on_the_results": {"notes": ["By their coarse meshes of k-points, the list's energies can be several meV off.", "The crystal's relaxation moved far from the starting structure.", "Spins are opposed in half of the Mn–Mn pairs at 3.83 Å and in half at 3.98 Å. The pairs that Cl bridges at over 140° are Mn–Cl–Mn at 5.22 Å (162°), all opposed.", "This is the lowest state found from 18 collinear starts. The list's distances and energies, per Mn, are from rougher runs with fewer k-points, on the structure relaxed from parallel spins. With the full k-points, and relaxed only where that promised a gain, this state lies 10.2 meV per Mn below parallel spins. Relaxing this order promised next to no gain, so its structure is the one to which the parallel start relaxed. The list leaves out further states, from −0.6 up."]}}